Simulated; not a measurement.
{"formula": "Na2AgSrF8", "space_group": "P-1", "property": "magnetic ground state among collinear orders", "method": {"name": "r²SCAN", "program": "dft", "known_error": "On insulators without a U in our tests, it told rightly whether a magnet has a net moment or is an antiferromagnet in 124 of 135, missed measured ordered moments by 0.4 μB on average, and gave an order to 9 of 22 that really have none. Its competing phases and elements may have used any of our builds. Put on one zero, their energies agreed within 0.13 meV per atom in nine of ten, but about one magnetic run in fifty ended in another state."}, "notes": ["The moments are spins alone, and a site's is that within a sphere whose radius is about 0.4 of its atom's shortest bond.", "A label such as F1 counts that element's sites, in the structure's order."], "caution": "Some of these results are doubtful; see the notes after them.", "structure": {"cell": {"a": 4.127, "b": 5.438, "c": 7.508, "alpha": 89.91, "beta": 88.36, "gamma": 84.26}, "sites": [["Na", "2i", 0.4815, 0.5152, 0.7463], ["Ag", "1a", 0, 0, 0], ["Sr", "1b", 0, 0, 0.5], ["F", "2i", 0.0732, 0.2455, 0.2166], ["F", "2i", 0.1125, 0.2019, 0.7965], ["F", "2i", 0.3932, 0.7781, 0], ["F", "2i", 0.4853, 0.2537, 0.5093]], "relaxed_in": "r²SCAN", "starting_structure": "a calculated one from the Alexandria database"}, "values": {"magnetic_order": "antiferromagnetic", "kind_of_order_is_decided_in_this_method": false, "net_moment_μB_per_formula_unit": 0.0, "site_moments_μB": {"Ag": [0.37, -0.37], "F1": [0.23, -0.23], "F2": [0.04, -0.04]}, "list_of_orders": [{"order": "the ground state's order (spins opposed in all of the Ag–Ag pairs at 4.13 Å, all at 5.44 Å and none at 7.51 Å)", "energy_meV_per_magnetic_atom": -0.6}, {"order": "spins opposed in none of the Ag–Ag pairs at 4.13 Å, all at 5.44 Å and none at 7.51 Å", "energy_meV_per_magnetic_atom": -0.6}, {"order": "spins opposed in none of the Ag–Ag pairs at 4.13 Å, all at 5.44 Å and all at 7.51 Å", "energy_meV_per_magnetic_atom": -0.5}, {"order": "spins opposed in all of the Ag–Ag pairs at 4.13 Å, all at 5.44 Å and all at 7.51 Å", "energy_meV_per_magnetic_atom": -0.5}, {"order": "parallel spins", "energy_meV_per_magnetic_atom": 0}]}, "ground_state": {"method": "r²SCAN", "program": "dft", "energy_above_hull_meV_per_atom": 53}, "notes_on_the_results": {"notes": ["By their coarse meshes of k-points, the list's energies can be several meV off.", "The lowest orders that were compared lie within 1 meV per magnetic atom of each other, so in this method the crystal would order only below about 10 K, if at all, unless other pairs of spins couple more strongly.", "The magnetic order is undecided, since the lowest states are too close to rank with confidence. One of them has a net moment of 1.0 μB per formula unit, and the values are for another. Spins are opposed in all of the Ag–Ag pairs at 4.13 Å and in all at 5.44 Å. The spins form alternating (110) layers, 3.4 Å apart.", "This is the lowest state found from nine collinear starts. The list's distances and energies, per Ag, are from rougher runs with fewer k-points, on the structure relaxed from parallel spins. With the full k-points, and relaxed only where that promised a gain, this state lies 0.6 meV per Ag below parallel spins. Relaxing this order promised next to no gain, so its structure is the one to which the parallel start relaxed. The list leaves out further states, from −0.1 up.", "Without a U, the gap in r²SCAN of a compound with moments on an open d shell can be several times too narrow."]}}